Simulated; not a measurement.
{"formula": "BaClF", "space_group": "P4/nmm", "property": "relaxed structure and ground state", "method": {"name": "r²SCAN+D3", "program": "dft", "in_general": "The crystal is relaxed with density functional theory in a plane-wave PAW code, using r²SCAN+D3, with spin. That is r²SCAN, a meta-GGA functional, with the D3(BJ) correction for dispersion forces. DFT starts from a learned potential's guess (PET-MAD or PET-OMat) where that lies near the starting structure, and from the starting structure too where the guess goes far. A few collinear magnetic orders are tried wherever a moment survives, and the relaxation keeps the starting symmetry unless such an order lowers it. All this is at 0 K, for perfectly ordered crystals, without zero-point energy, spin–orbit coupling or a Hubbard U. D3 adds an attraction between pairs of atoms, whose strength goes by their elements and their numbers of neighbours. It is used with Becke–Johnson damping and without its three-body term. D4 has one, but its pair terms differ too, since they depend on charges and have other fitted numbers. In the binding between layers, chains or molecules, that difference outweighed the triples in about half of 38 crystals that we compared. For some elements the pairs' strength can change abruptly with the number of neighbours, which put steps of up to 75 meV per atom in the energies of their measured crystals as we scaled the cells. Such steps turned up with Cr, Mn, Fe, Co, Ni, Ge, Mo, Tc, Ru, Pd, In, Sn, W, Re, Tl and Pb, though seldom with some of them."}, "structure": {"origin_choice": 2, "cell": {"a": 4.383, "c": 7.209}, "sites": [["Ba", "2c", 0.25, 0.25, 0.2047], ["Cl", "2c", 0.25, 0.25, 0.6491], ["F", "2a", 0.75, 0.25, 0]], "relaxed_in": "r²SCAN+D3", "starting_structure": "a measured one from the Crystallography Open Database", "before_relaxation": {"space_group": "P4/nmm", "origin_choice": 2, "cell": {"a": 4.394, "c": 7.225}, "sites": [["Ba", "2c", 0.25, 0.25, 0.2049], ["Cl", "2c", 0.25, 0.25, 0.6472], ["F", "2a", 0.75, 0.25, 0]]}}, "values": {"volume_Å3_per_atom": 23.09, "density_g_per_cm3": 4.6, "formation_energy_eV_per_atom": -3.698, "band_gap_eV": 5.93, "least_direct_gap_eV": 5.93, "magnetic_order": "none"}, "measured": ["Measured at an unlisted temperature: a = 4.394 Å and c = 7.225 Å (Sauvage, Acta Crystallographica B, 1974; COD 9013891). The relaxed volume is 0.7% smaller. In the measured cell, the relaxed fractional coordinates put every atom within 0.02 Å of its measured place."], "notes_on_the_results": {"notes": ["Relaxed BaClF: space group P4/nmm, 6 atoms in the primitive cell, 23.09 Å³ per atom, 4.60 g/cm³", "Neighbours: Ba has 4 F at 2.64 Å and 5 Cl (1 at 3.20 and 4 at 3.27 Å) [1 more Cl at 4.00 Å]. Cl has 5 Ba (1 at 3.20 and 4 at 3.27 Å). F has 4 Ba at 2.64 Å.", "Formation energy: −3.698 eV per atom, from bcc Ba (space group Im-3m), Cl₂ molecules and F₂ molecules.", "Magnetism: no moments survive from a start with parallel spins.", "Band gap (r²SCAN+D3): 5.93 eV, direct, at Γ."]}, "run_times": {"this_calculation": ["r²SCAN+D3 single point, 2 runs (6 atoms): 4 s (294 k-points) and 7 s (64 k-points, spin-polarised) on 4 vCPUs (AMD EPYC).", "r²SCAN+D3 relaxation (6 atoms, 64 k-points, 6 steps): 8 s on 4 vCPUs (AMD EPYC).", "r²SCAN+D3 single point with band energies, 2 runs (6 atoms, 64 k-points): 2 s (bands at 3 k-points) and 4 s (bands at 63 k-points) on 4 vCPUs (AMD EPYC).", "s-dftd3, D3 dispersion energies at several volumes (6 atoms): 1 s on 4 vCPUs (AMD EPYC).", "Together these used 1.7 vCPU-minutes."]}}